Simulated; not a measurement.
{"formula": "ScRhP", "space_group": "P-62m", "property": "relaxed structure and formation energy", "method": {"name": "r²SCAN", "program": "dft", "known_error": "On compounds other than oxides and halides in our tests, it missed measured formation enthalpies by 0.06 eV per atom and volumes by 1.6% on average. Its competing phases and elements may have used any of our builds. Put on one zero, their energies agreed within 0.13 meV per atom in nine of ten, but about one magnetic run in fifty ended in another state."}, "notes": ["A learned potential took the relaxation's first steps, and DFT finished it. No distortion of lower symmetry was looked for, except any that an order of spins or orbitals brings, so the crystal may be unstable against one.", "The hull is built from a list of measured and predicted phases of these elements, in the same method. Most of those were relaxed by a learned potential and then loosely by DFT, which in a few left the potential's cell as it was.", "In our tests the cohesive energies of 22 transition metals missed by 0.4 eV per atom on average, and a compound carries its elements' errors in proportion.", "The states at the Fermi level are averaged over about 0.1 eV.", "A label such as P1 counts that element's sites, in the structure's order.", "The formation energy is relative to hcp Sc (ferromagnetic in r²SCAN, unlike the real metal; the moments lower that metal by about 40 meV per Sc atom), fcc Rh and black P (measured enthalpies usually start from red P or else from white P, which lies higher)."], "values": {"formation_energy_eV_per_atom": -1.389, "energy_above_hull_meV_per_atom": 7, "cohesive_energy_eV_per_atom": 5.67, "band_gap_eV": 0.0, "states_at_fermi_level_per_eV_per_atom": 0.62, "unenhanced_sommerfeld_coefficient_mJ_per_K2_per_mol_of_atoms": 1.47, "density_g_per_cm3": 6.58, "volume_Å3_per_atom": 15.05, "magnetic_order": "none", "dimensions_of_bonding": 3, "is_polar": false, "nearest_neighbours_Å": {"Rh–P": 2.45, "Sc–P": 2.68}, "neighbours": {"Sc": "5 P (1 at 2.68 and 4 at 2.71 Å), 6 Rh (2 at 2.86 and 4 at 3.02 Å) and 4 Sc at 3.32 Å", "Rh": "4 P (2 at 2.45 and 2 at 2.48 Å), 2 Rh at 2.75 Å and 6 Sc (2 at 2.86 and 4 at 3.02 Å) [RhP₄ tetrahedron, angles 98 to 115°]", "P1": "6 Rh at 2.48 Å and 3 Sc at 2.68 Å [PRh₆Sc₃ tricapped trigonal prism]", "P2": "3 Rh at 2.45 Å and 6 Sc at 2.71 Å [PRh₃Sc₆ tricapped trigonal prism]"}, "lowest_mixture_of_other_formulas": [{"formula": "Sc3Rh7P4", "space_group": "C2/m", "share_of_atoms": 0.583, "formation_energy_eV_per_atom": -1.153, "structure_is_from": "Alexandria"}, {"formula": "ScP", "space_group": "Fm-3m", "share_of_atoms": 0.333, "formation_energy_eV_per_atom": -1.693, "structure_is_from": "the Materials Project"}, {"formula": "ScRh", "space_group": "Pm-3m", "share_of_atoms": 0.083, "formation_energy_eV_per_atom": -1.075, "structure_is_from": "the Materials Project"}], "energy_above_that_mixture_meV_per_atom": -63}, "structure": {"cell": {"a": 6.401, "c": 3.818}, "sites": [["Sc", "3f", 0.419, 0, 0], ["Rh", "3g", 0.7515, 0, 0.5], ["P", "1a", 0, 0, 0], ["P", "2d", "1/3", "2/3", 0.5]], "relaxed_in": "r²SCAN", "before_relaxation": {"source": "a calculated one from the Alexandria database", "space_group": "P-62m", "cell": {"a": 6.459, "c": 3.802}, "sites": [["Sc", "3f", 0.4166, 0, 0], ["Rh", "3g", 0.7509, 0, 0.5], ["P", "1a", 0, 0, 0], ["P", "2d", "1/3", "2/3", 0.5]]}}, "notes_on_the_results": {"notes": ["Through its 5 P, Sc shares edges with 6 Sc and 6 Rh, and corners with 10 Sc (Sc–P–Sc 120 to 138°) and 6 Rh. Through its 4 P, Rh shares edges with 6 Sc and 2 Rh, and corners with 6 Sc and 10 Rh (Rh–P–Rh 100 to 143°).", "The crystal lies 7 meV per atom above another structure of this formula, one built by analogy with a form of ScCoP, in space group Pnma. That structure has a formation energy of −1.396 eV per atom and 15.1 Å³ per atom, and is listed with 12 atoms in its primitive cell. On its own mesh of k-points, that structure's gap is zero in r²SCAN.", "The relaxed crystal is itself among the listed phases, one built by analogy with a form of ScIrP.", "No lower state came from starting with parallel or opposed spins."]}, "run_times": {"relaxation_and_ground_state": ["The learned potential PET-MAD, first guess at the structure, which DFT may not use (9 atoms): 12 s on 4 vCPUs (AMD EPYC).", "r²SCAN single point, 9 runs: from 10 s (9 atoms, 324 k-points, light settings) to 34 s (18 atoms, 180 k-points, spin-polarised, light settings) on 4 vCPUs (AMD EPYC), summing to 2.6 min.", "r²SCAN single point, 3 runs (18 atoms, spin-polarised, light settings): from 20 s (180 k-points) to 25 s (162 k-points) on 16 vCPUs (AMD EPYC), summing to 65 s.", "r²SCAN relaxation (9 atoms, 360 k-points, 5 steps): 19 s on 4 vCPUs (AMD EPYC).", "r²SCAN relaxation (9 atoms, 832 k-points, 4 steps): 10 s on 16 vCPUs (AMD EPYC).", "r²SCAN single point with band energies (9 atoms, 360 k-points, bands at 144 k-points): 22 s on 4 vCPUs (AMD EPYC).", "Together these used 34 vCPU-minutes."]}}